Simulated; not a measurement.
{"formula": "NiIr2Pt", "space_group": "I-4m2", "property": "magnetic ground state among collinear orders", "method": {"name": "r²SCAN", "program": "dft", "known_error": "On metals of V to Ni other than oxides and halides in our tests, it told rightly whether a magnet has a net moment or is an antiferromagnet in 82 of 96, made strong magnets' net moments 14% too large on average, and gave moments to 13 of 22 that have no magnetic order. Its competing phases and elements may have used any of our builds. Put on one zero, their energies agreed within 0.13 meV per atom in nine of ten, but about one magnetic run in fifty ended in another state."}, "notes": ["The moments are spins alone, and a site's is that within a sphere whose radius is about 0.4 of its atom's shortest bond.", "A label such as Ir1 counts that element's sites, in the structure's order.", "The values with spin–orbit coupling rest on a further run, with no atom moved and the spins started along c. All the others leave it out.", "Moments that are too large can reverse the polarisation's sign, as they do in iron.", "In our tests r²SCAN made most magnetic metals' net moments too large, a few by over half. A weak moment can be several times too large, and even a large one may not be real."], "caution": "Some of these results are doubtful; see the notes after them.", "values": {"magnetic_order": "ferromagnetic", "kind_of_order_is_decided_in_this_method": true, "net_moment_μB_per_formula_unit": 1.04, "magnetisation_T": 0.22, "site_moments_μB": {"Ni": 0.69, "Ir1": 0.19, "Ir2": 0.17, "Pt": 0.05}, "spin_polarisation_at_fermi_level_percent": -17, "with_spin_orbit": {"sizes_of_spin_moments_μB": {"Ni": 0.66, "Ir": 0.17}, "net_spin_moment_μB_per_formula_unit": 1.0}, "without_it_on_the_same_k_points": {"sizes_of_spin_moments_μB": {"Ni": 0.7, "Ir": 0.18}, "net_spin_moment_μB_per_formula_unit": 1.06}, "list_of_orders": [{"order": "parallel spins", "energy_meV_per_magnetic_atom": 0}, {"order": "spins opposed in none of the Ir1–Ni pairs at 3.78 Å, 1/4 of the Ni–Ni pairs at 3.80 Å and 1/4 at 4.64 Å (0.2 μB on only half of the Ir)", "energy_meV_per_magnetic_atom": 15.7}, {"order": "spins opposed in half of the Ni–Ni pairs at 3.80 Å and half at 4.64 Å (no moment on Ir)", "energy_meV_per_magnetic_atom": 17.5}]}, "structure": {"cell": {"a": 3.798, "c": 7.566}, "sites": [["Ni", "2a", 0, 0, 0], ["Ir", "2b", 0, 0, 0.5], ["Ir", "2c", 0, 0.5, 0.25], ["Pt", "2d", 0, 0.5, 0.75]], "relaxed_in": "r²SCAN", "starting_structure": "a calculated one from the Alexandria database"}, "ground_state": {"method": "r²SCAN", "program": "dft", "energy_above_hull_meV_per_atom": 66}, "notes_on_the_results": {"notes": ["By their coarse meshes of k-points, the list's energies can be several meV off.", "The polarisation is averaged over about 0.1 eV, and is negative since it favours the minority spin.", "This is the lowest state found from seven collinear starts. The list's distances and energies, per Ni, are from rougher runs with fewer k-points, on the structure relaxed from parallel spins. With the two compared states relaxed and with the full k-points, the best other state (spins opposed in half of the Ni–Ni pairs at 3.80 Å and half at 4.64 Å) lies 15.5 meV per Ni higher. The list leaves out further states, from +24 up."]}}